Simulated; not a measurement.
{"formula": "CaCO3", "space_group": "R-3c", "property": "lattice thermal conductivity", "of": {"temperature_K": 300}, "method": {"name": "the phonons' Boltzmann equation with three-phonon, four-phonon and isotope scattering, and wave-like tunnelling between branches, on forces from r²SCAN", "program": "The DFT code, and phono3py 4.13, with our own scripts for the force constants, the four-phonon rates and the isotopes' scattering", "known_error": "In our test of r²SCAN near 300 K on 44 crystals that are bonded in three dimensions, it lay typically 13% above single crystals' measured values and 50% above polycrystals', and one in ten was off by a factor of 2. Our first tests had four-phonon rates from the quartic constants alone. With this record's method, on r²SCAN's or r²SCAN+rVV10's forces from the DFT code, 68 crystals' conductivities near 300 K lay a median of 12% above their measured values, and missed them by a factor of 1.3 on average. Most of those have no molecular ion."}, "notes": ["The conductivity is a mean over directions, for the perfect lattice as it is at 0 K, whether or not that survives to this temperature.", "The force constants were fitted to the forces in 96 randomly displaced supercells, with Born charges found by perturbation theory with r²SCAN.", "The strongest bonds set the cubic forces' share, which says little of a loosely held atom.", "The carriers' medians are weighted by the heat that each mode carries, and that of the free path needn't be the product of the other two. These medians follow whichever modes still carry the heat, so more scattering can raise them.", "Branches are counted from the lowest at each wavevector.", "The phonons' mesh has 1,089 wavevectors, and a listed mode's share of the heat is that of all its equivalent wavevectors together. The modes nearest Γ also stand for the longer waves that the mesh misses, so their shares, and those of the lowest frequencies, depend on the mesh. The four-phonon rates are sampled at random, so the lifetime and share of a mode that is scattered mostly that way can be far off.", "Tunnelling between branches is in the conductivity, and is left out of the shares of the heat and of the medians.", "The grains' walls are taken to scatter every phonon. The values by axis within one grain have the bulk crystal's tunnelling.", "Wavevectors q are in the reciprocal axes of the conventional cell.", "The remaining notes are on the crystal's structure and ground state.", "The gap in r²SCAN is typically 20 to 30% too narrow, by our tests."], "values": {"conductivity_W_per_m_K": 3.8, "conductivity_by_axis_W_per_m_K": {"a": 3.7, "b": 3.7, "c": 4.0}, "isotopically_pure_conductivity_W_per_m_K": 3.8, "conductivity_in_100_nm_grains_W_per_m_K": 3.3, "conductivity_by_axis_within_one_100_nm_grain_W_per_m_K": {"a": 3.2, "b": 3.2, "c": 3.5}, "frequency_below_which_heat_is_carried_in_100_nm_grains_cm-1": {"50%": 106, "90%": 252}, "percent_of_heat_by_the_lowest_three_branches_in_100_nm_grains": 52, "lattice_thermal_diffusivity_mm2_per_s": 1.8, "isochoric_heat_capacity_MJ_per_m3_K": 2.15, "heat_carriers": {"median_free_path_nm": 5.3, "median_speed_km_per_s": 3.2, "median_lifetime_ps": 1.8, "percent_of_heat_capacity_that_carries_half_the_heat": 3.7}, "frequency_below_which_heat_is_carried_cm-1": {"50%": 92, "90%": 243}, "percent_of_heat_by_frequency_cm-1": {"0 to 50": 20, "50 to 100": 32, "100 to 150": 22, "150 to 200": 9, "200 to 250": 8, "250 to 300": 4, "300 to 350": 3, "over 350": 3}, "percent_of_heat_by_branch": {"1": 18, "2": 21, "3": 19, "4": 6, "5": 6, "6": 4, "7 to 30": 26}, "modes_that_carry_the_most_heat": [{"branch": 3, "at": "q = (1/11, 0, 0)", "equivalent_wavevectors": 6, "frequency_cm-1": 54, "speed_km_per_s": 7.5, "lifetime_ps": 6.5, "percent_of_heat": 3.6}, {"branch": 2, "at": "q = (1/11, 0, 0)", "equivalent_wavevectors": 6, "frequency_cm-1": 28, "speed_km_per_s": 4.4, "lifetime_ps": 18, "percent_of_heat": 3.5}, {"branch": 3, "at": "q = (0, 0, 1/3)", "equivalent_wavevectors": 2, "frequency_cm-1": 38, "speed_km_per_s": 5.7, "lifetime_ps": 20, "percent_of_heat": 2.2}, {"branch": 1, "at": "q = (0, 1/11, 1/3)", "equivalent_wavevectors": 6, "frequency_cm-1": 33, "speed_km_per_s": 3.9, "lifetime_ps": 16, "percent_of_heat": 2.1}, {"branch": 1, "at": "q = (1/11, 0, 0)", "equivalent_wavevectors": 6, "frequency_cm-1": 24, "speed_km_per_s": 3.4, "lifetime_ps": 17, "percent_of_heat": 2.0}, {"branch": 2, "at": "q = (1/11, 0, 1/3)", "equivalent_wavevectors": 6, "frequency_cm-1": 29, "speed_km_per_s": 3.1, "lifetime_ps": 22, "percent_of_heat": 1.8}, {"branch": 2, "at": "q = (1/11, 1/11, 1/3)", "equivalent_wavevectors": 12, "frequency_cm-1": 54, "speed_km_per_s": 4.5, "lifetime_ps": 5.8, "percent_of_heat": 1.6}, {"branch": 2, "at": "q = (0, 1/11, 1/3)", "equivalent_wavevectors": 6, "frequency_cm-1": 45, "speed_km_per_s": 4.6, "lifetime_ps": 8.1, "percent_of_heat": 1.5}], "heat_capacity_weighted_anharmonic_linewidth_percent_of_frequency": 3.0, "cubic_forces_at_classical_thermal_displacements_percent_of_harmonic": 14, "four_phonon_percent_of_heat_carrying_phonons_scattering": 17, "tunnelling_percent_of_conductivity": 12}, "measured": ["The measured thermal conductivity of the lattice is 3.63 W/(m K), along c, in the direction of greatest conductivity, at 303 K, on a single crystal (quoted by Diment and Pratt, U.S. Geological Survey Open-File Report 88-690, 1988).", "The measured thermal conductivity of the lattice is 3.16 W/(m K), in the basal plane, in the direction of least conductivity, at 303 K, on a single crystal (quoted by Diment and Pratt, U.S. Geological Survey Open-File Report 88-690, 1988).", "Defects scatter too, so a real sample's value tends to lie below a perfect crystal's.", "Measured: thermal conductivity 4.64 W/(m K) (calcite).", "Measured: thermal conductivity 0.0429 W/(cm K) (calcite, single crystal, in the basal plane, 273.2 K).", "Measured: thermal conductivity 5.5 W/(m K) (calcite, along c, 273 K).", "Measured: thermal conductivity 3.4 W/(m K) (calcite).", "Measured: thermal conductivity 4.51 W/(m K) (calcite, single crystal, in the basal plane, 273 K).", "Measured: thermal conductivity 3.59 W/(m K) (calcite, average over directions).", "Measured: thermal conductivity 4.6 W/(m K) (calcite, single crystal, in the basal plane, 273 K).", "Measured: thermal conductivity 3.4 W/(m K) (calcite, single crystal, along c, 323 K)."], "structure": {"cell": {"a": 5.004, "c": 16.967}, "sites": [["Ca", "6b", 0, 0, 0], ["C", "6a", 0, 0, 0.25], ["O", "18e", 0.2571, 0, 0.25]], "relaxed_in": "r²SCAN", "starting_structure": "a measured one from the Crystallography Open Database"}, "ground_state": {"method": "r²SCAN", "program": "dft", "energy_above_hull_meV_per_atom": 0, "magnetic_order": "none"}, "notes_on_the_results": {"notes": ["The isotopes' scattering is by Tamura's formula, with each atom's density of modes from our own sum over 33,333 wavevectors, in place of phono3py's widths.", "The four-phonon rates are our own sum of the golden rule. Beside the quartic constants, their amplitude has the cubic ones in second order, which cancel much of the quartic term where stiff bonds swing.", "Resonances, which the three-phonon rates already count, are subtracted from the four-phonon ones, and a rate that then falls below zero is set to zero.", "The conductivity along c may not be converged, since the mesh of phonons has no more wavevectors along c than the coarser one that checks it.", "The conductivity would be 21% higher without four-phonon scattering, and unchanged in the relaxation-time approximation.", "Our own correction for the longest sound waves, which phono3py's mesh samples poorly, gives 8% of the conductivity.", "Tunnelling isn't calculated again for the mean values without four-phonon scattering, with one isotope of each element and in grains, but is held at 0.44 W/(m K).", "By the fitted force constants, the lowest optical mode at Γ is 99 cm⁻¹, with 79% of its kinetic energy on O and 19% on Ca; and the lowest mode of the waves that double the cell, at q = (0, 1/2, 1), is 41 cm⁻¹, moving the atoms mostly perpendicular to c, with 55% of its kinetic energy on Ca and 45% on O.", "A separate calculation of its harmonic spectrum, by frozen waves, found no imaginary mode at its own wavevectors."]}, "run_times": {"this_property": ["Drawing of randomly displaced supercells: 1 s on 4 vCPUs (Intel Xeon).", "r²SCAN single point, 98 runs: from 8 s (30 atoms, 2×2×2 k-mesh) to 24 s (50 atoms, 6 k-points) on 4 vCPUs (AMD EPYC), summing to 25 min.", "r²SCAN single point, 2 runs (50 atoms, 12 k-points): 11 to 12 s each on 16 vCPUs (AMD EPYC).", "r²SCAN DFPT permittivity and Born charges with their ground state (10 atoms, 108 k-points, further k-points of its own for the field's response): 6 s on 16 vCPUs (AMD EPYC).", "phono3py and our own script, phonon Boltzmann transport with three-phonon scattering and randomly sampled four-phonon processes, after a fit of force constants to given forces (10 atoms, 1,089 three-phonon q-points): 25 min on 16 vCPUs (AMD EPYC).", "Together these used 8.5 vCPU-hours."]}}